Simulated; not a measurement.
{"formula": "K2PaU2Se6", "space_group": "C2/m", "property": "refractive index and optical absorption", "method": {"name": "r²SCAN+rVV10 by independent particles, moved to HSE06's gap, without excitons, local fields, phonons or spin–orbit coupling", "program": "dft", "known_error": "In our test on PbTe, whose gap spin–orbit coupling nearly closes, this method falsely made it a solar cell of 28% efficiency."}, "notes": ["Spin–orbit coupling, which is left out, splits a partly filled f shell, and may change the gap and this spectrum markedly.", "The onsets share the error of HSE06's gap. We have no test on such magnets, and in our tests on four magnetic dioxides of actinides HSE06 missed the measured gap by 0.3 eV on average.", "Coordinates of k are in the reciprocal axes of the conventional cell.", "The remaining notes are on the crystal's structure and ground state.", "Few compounds of Pa have been made, so a missing competing phase is likelier than usual.", "A partly filled 5f shell has several states in r²SCAN, and a calculation can end in one that is up to 0.1 eV per atom above the lowest, with another gap and another ranking of the magnetic orders.", "The ground state's moments on protactinium and uranium are the spins alone, without the orbital moments that spin–orbit coupling brings. The real moments on protactinium and uranium, and their order, may be quite different, or they may vanish.", "r²SCAN puts the filled 5f levels of protactinium and uranium too high and the empty ones too low, so the real gap may be much wider than r²SCAN's.", "The ground state's two gaps alone don't show whether spin–orbit coupling has inverted the bands.", "With spin–orbit coupling a gap in r²SCAN+rVV10 is usually too narrow, unless the bands are inverted, so it needn't be nearer the real one than the gap without.", "r²SCAN+rVV10 can choose the wrong magnetic order, or give one to a crystal that really has none."], "caution": "Some of these results are doubtful; see the notes after them.", "structure": {"cell": {"a": 7.322, "b": 12.622, "c": 8.088, "beta": 107.56}, "sites": [["K", "4g", 0, 0.1683, 0], ["Pa", "2c", 0, 0, 0.5], ["U", "4h", 0, 0.3343, 0.5], ["Se", "4i", 0.2555, 0, 0.2902], ["Se", "8j", 0.2333, 0.164, 0.709]], "relaxed_in": "r²SCAN+rVV10", "starting_structure": "a calculated one from the Alexandria database"}, "values": {"refractive_index_at_long_wavelengths": 2.89, "electronic_permittivity": 8.38, "refractive_index_at_589_nm": 2.04, "refractive_index_at_589_nm_by_polarisation": {"along b": 1.88, "at 7° from a": 1.98, "nearly perpendicular to the ab plane": 2.28}, "birefringence_at_long_wavelengths": 0.983, "birefringence_at_589_nm": 0.405, "abbe_number": null, "onset_of_direct_absorption_at_1_per_μm_eV": 0.96, "onset_above_band_gap_eV": 0.0, "onset_of_direct_absorption_at_10_per_μm_eV": 1.1, "direct_absorption_at_589_nm_per_μm": 8.3, "efficiency_of_an_ideal_solar_cell_0.5_μm_thick_by_direct_absorption_percent": 30.8}, "ground_state": {"method": "r²SCAN+rVV10", "program": "dft", "energy_above_hull_meV_per_atom": 32, "magnetic_order": "ferromagnetic", "kind_of_order_is_decided_in_this_method": false}, "notes_on_the_results": {"notes": ["Spin–orbit coupling takes much of r²SCAN+rVV10's gap, so this spectrum, which lacks it, may be far from the real one.", "Every transition is moved up by 0.59 eV, which makes the least direct gap 0.96 eV, as in HSE06. That is also its band gap.", "The transition across r²SCAN+rVV10's least direct gap, at the zone-boundary point k = (0, 1, 0), is weak: its Kane energy 2|p|²/m is 0.39 eV, as a mean over polarisations. That is summed over the 3 transitions within about 0.03 eV of the lowest. The first transition at that point whose mean Kane energy is 1 eV or more lies 2.55 eV higher.", "Some polarisation reaches 1 per μm at 0.96 eV, and at 1.19 eV all of them do, a spread of 0.23 eV. The first polarisation lies along b and the last perpendicular to the ab plane, 90° apart.", "Up to 8 eV, the mean ε₂, smoothed by 0.1 eV, has peaks of 11 at 1.3 eV, 1.8 at 2.3 eV and 5.5 at 4.2 eV.", "Light of 589 nm lies above the direct gap, so the index there is the real part of a complex one, which we haven't tested and which can change fast with the wavelength. The mean index rises by 0.2592 from 656 to 486 nm, for an Abbe number of 4.0, which doesn't count, since the crystal absorbs at or near those wavelengths.", "Sunlight (AM1.5G) offers 50.5 mA/cm² above the band gap of 0.96 eV, of which a film 500 nm thick on a mirror, with no reflection at its front, absorbs 49.8. With only the radiative loss of a perfect absorber with that gap, a film's efficiency would be 30.8%. That is as uncertain as the absorption near the edge.", "The shift exceeds the gap that it corrects, so the strength of the absorption near the edge is uncertain. Where that absorption is strong, the index is uncertain too, even at long wavelengths. In a magnet one shift for all transitions is crude, and those within an ion's own shell, which colour many such crystals, are missing. With Pa and uranium, spin–orbit coupling could lower the edge by anything from almost nothing to about 1.2 eV, and no value from this spectrum is corrected for that. If p, d or f levels of Pa and uranium form a band edge, spin–orbit coupling mixes them, which can brighten a weak or forbidden transition, though not one that parity forbids, and can shrink the spread between polarisations. r²SCAN+rVV10 misplaces the f levels of Pa and uranium, so the transitions from or to them are unreliable.", "The remaining notes are on the crystal's structure and ground state.", "The magnetic order is undecided, since the lowest states are too close to rank with confidence.", "The gap depends on the order: in r²SCAN+rVV10 and on the same k-points, another state, with opposed spins and no net moment, has a gap that is 0.09 eV wider."]}, "run_times": {"this_property": ["HSE06 single point with band energies, 2 runs (11 atoms, 3×3×3 k-mesh, bands at 7 k-points, spin-polarised): 5.2 to 15 min each on 16 vCPUs.", "PBEsol+U single point, 2 runs (11 atoms, 8 k-points, spin-polarised): 11 to 97 s each on 4 vCPUs (AMD EPYC).", "PBEsol+U search for the lowest filling of the orbitals (11 atoms, 8 k-points, spin-polarised, light settings): 26 s on 4 vCPUs (AMD EPYC).", "r²SCAN+rVV10 single point with independent-particle optics, 2 runs (11 atoms, 108 k-points, spin-polarised): 2.7 min (1 k-point for the optics, 51 empty bands) and 13 min (98 empty bands, k·p interpolation between the k-points) on 16 vCPUs.", "Together these used 9.8 vCPU-hours."]}}